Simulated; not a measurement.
{"formula": "HfSnS4", "space_group": "C2/m", "property": "band gap", "method": {"name": "HSE06, without phonons or spin–orbit coupling, but for the values that name the coupling", "program": "dft", "known_error": "In our tests on 27 semiconductors to which it gave under 1 eV, HSE06 missed the measured gap by 0.2 eV on average."}, "notes": ["HSE06's band edges were sought on its k-mesh, at points where the ground state's bands lie at or near their edges, and where its own levels pointed to a narrower gap. So a place that symmetry doesn't fix is usually taken from those bands, and is only rough.", "The change that spin–orbit coupling makes to the gap is from HSE06 made self-consistent with it.", "Coordinates of k are in the reciprocal axes of the conventional cell."], "structure": {"cell": {"a": 13.392, "b": 3.637, "c": 6.375, "beta": 117.42}, "sites": [["Hf", "2a", 0, 0, 0], ["Sn", "2d", 0, 0.5, 0.5], ["S", "4i", 0.1224, 0, 0.4545], ["S", "4i", 0.3781, 0, 0.0427]], "relaxed_in": "r²SCAN+rVV10", "starting_structure": "a calculated one from the Alexandria database"}, "values": {"band_gap_eV": 0.91, "gap_type": "indirect", "valence_top_at": "Γ", "conduction_bottom_at": "near k = (1, 0.47, −0.5)", "least_direct_gap_eV": 1.54, "least_direct_gap_at": "Γ", "band_gap_with_spin_orbit_eV": 0.88, "least_direct_gap_with_spin_orbit_eV": 1.52}, "ground_state": {"method": "r²SCAN+rVV10", "program": "dft", "energy_above_hull_meV_per_atom": 61, "band_gap_eV": 0.38, "band_gap_with_spin_orbit_eV": 0.37, "magnetic_order": "none"}, "run_times": {"this_property": ["HSE06 single point with band energies, 2 runs (6 atoms): 5 s (36 k-points, bands at 1 k-point) and 24 s (135 k-points, bands at 6 k-points) on 16 vCPUs (AMD EPYC).", "HSE06+SOC single point with band energies (6 atoms, 36 k-points, bands at 1 k-point): 31 s on 16 vCPUs (AMD EPYC).", "Together these used 16 vCPU-minutes."]}}